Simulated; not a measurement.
{"formula": "CrH2P3O10·2H2O", "space_group": "P2/c", "property": "band gap", "method": {"name": "HSE06, without phonons or spin–orbit coupling", "program": "dft", "known_error": "In our tests on 44 magnetic insulators of 3d metals, HSE06 missed the measured gap, mostly an edge of absorption, by 0.7 eV on average, and was usually too wide."}, "notes": ["The least direct gap is taken within one spin.", "Excitations within a partly filled d shell can absorb light far below this gap.", "Coordinates of k are in the reciprocal axes of the conventional cell.", "The remaining notes are on the crystal's structure and ground state.", "r²SCAN+U+rVV10 can choose the wrong magnetic order, or give one to a crystal that really has none."], "caution": "The crystal's structure or ground state is in some doubt; see the notes after the results.", "values": {"band_gap_eV": 5.4, "gap_type": "indirect", "valence_top_at": "zone-boundary point k = (0, 0.5, 0)", "conduction_bottom_at": "Γ", "least_direct_gap_eV": 5.46, "least_direct_gap_at": "zone-boundary point k = (0, 0.5, 0)", "sizes_of_the_largest_moments_within_atomic_spheres_μB": {"Cr": 2.44}}, "structure": {"cell": {"a": 7.821, "b": 4.896, "c": 11.789, "beta": 96.15}, "sites": [["Cr", "2a", 0, 0, 0], ["H", "4g", 0.2991, 0.0933, 0.3733], ["H", "4g", 0.4768, 0.0428, 0.8612], ["H", "4g", 0.5037, 0.3791, 0.3645], ["P", "2e", 0, 0.7533, 0.25], ["P", "4g", 0.2276, 0.4914, 0.0967], ["O", "4g", 0.0768, 0.0868, 0.8512], ["O", "4g", 0.1467, 0.3235, 0.5041], ["O", "4g", 0.145, 0.4426, 0.7142], ["O", "4g", 0.2026, 0.1908, 0.0751], ["O", "4g", 0.4104, 0.1229, 0.3464], ["O", "4g", 0.4209, 0.4446, 0.6243]], "relaxed_in": "r²SCAN+U+rVV10 (U = 1 eV on Cr)", "starting_structure": "a calculated one from the Materials Cloud three-dimensional crystals database, as copied in the data set Massive Atomic Diversity"}, "ground_state": {"method": "r²SCAN+U+rVV10", "program": "dft", "energy_above_hull_meV_per_atom": 9, "band_gap_eV": 3.79, "magnetic_order": "ferromagnetic", "kind_of_order_is_decided_in_this_method": false}, "notes_on_the_results": {"notes": ["Both edges belong to the majority spin.", "The remaining notes are on the crystal's structure and ground state.", "The magnetic order is undecided, since the lowest states are too close to rank with confidence.", "The gap depends on the order: in r²SCAN+U+rVV10 and on the same k-points, another state, with opposed spins and no net moment, has a gap that is 0.06 eV wider."]}, "run_times": {"this_property": ["HSE06 single point with band energies (44 atoms, 18 k-points, bands at 9 k-points, spin-polarised): 97 s on 16 vCPUs (AMD EPYC)."]}}